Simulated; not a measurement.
{"formula": "GaS", "space_group": "P-6m2", "property": "point defect", "of": {"defect": "Se on S's site", "site": ["S", "2i", "2/3", "1/3", 0.1475]}, "method": {"name": "HSE06 supercell at one k-point, with the atoms held where r²SCAN+rVV10 left them after a search in PBEsol, and corrected for its size", "program": "VASP 6.6.1, with our DFT code for the band gap and the permittivities, and pydefect 0.10.1 for the correction"}, "notes": ["Charges from +2 to −2 were calculated, in a supercell of 56 atoms whose images lie 9.5 Å apart. There, at one mean-value k-point, away from Γ, VASP relaxed 15 defect structures with PBEsol, and then, with r²SCAN+rVV10, the best at each charge that the defect held. A relaxation stops, often at its first step in the second functional, once it is predicted to gain under 4 meV more in the first or 8 meV in the second, and that gain is counted. One that runs out of steps may have up to 50 meV left. The size correction (after Kumagai and Oba) uses a static permittivity of 5.4 to 9.5 by axis. Of two sites it is on the one that is lowest at a charge of 0, by 0.00 eV in PBEsol. Its other charges were started only there, and on another site its levels may differ.", "VASP then ran HSE06 on one of the defect's structures and on the perfect cell, with the atoms held. Those are the states that were stable in r²SCAN or might become so, and the hybrid hasn't tested any other charge. The valence-band top is the perfect cell's highest level, moved by r²SCAN's step from its k-point to the true top, and the gap of 2.4 eV is HSE06's by our DFT code.", "An electron that might trap itself beside it wasn't sought. Only the nearest neighbours are listed, so longer bonds may be left out.", "The remaining notes are on the crystal's structure and ground state.", "The gap in r²SCAN+rVV10 is typically 20 to 30% too narrow, by our tests."], "values": {"host_band_gap_eV": 2.4, "stable_charges": [0], "transition_levels": []}, "structure": {"cell": {"a": 3.58, "c": 15.522}, "sites": [["Ga", "2g", 0, 0, 0.0785], ["Ga", "2h", "1/3", "2/3", 0.4215], ["S", "2g", 0, 0, 0.3525], ["S", "2i", "2/3", "1/3", 0.1475]], "relaxed_in": "r²SCAN+rVV10", "starting_structure": "a calculated one from the Alexandria database"}, "ground_state": {"method": "r²SCAN+rVV10", "program": "our DFT code", "energy_above_hull_meV_per_atom": 0, "magnetic_order": "none"}, "notes_on_the_results": {"notes": ["The defect is neutral at every Fermi level, with no level found in the gap. No positive state was found to be stable in the gap. No negative state was found to be stable in the gap.", "Counting from the valence-band top, the study from r²SCAN+rVV10's energies, in the same gap, has no level in the gap.", "At a charge of 0, it has 3 Ga at 2.43 Å, where S had 3 Ga at 2.33 Å."], "on_the_method": {"known_error": "This sort of defect wasn't checked systematically, but donors' levels deeper than 0.1 eV were 0.3 eV from measured ones on average, and anion vacancies' 0.5 eV."}}, "run_times": {"this_property": ["Our DFT code, r²SCAN single point, 2 runs (8 atoms): 7 s (98 k-points) and 10 s (363 k-points) on 4 vCPUs (AMD EPYC).", "Our DFT code, r²SCAN single point with band energies, 2 runs (8 atoms, 98 k-points): 8 s (bands at 12 k-points) and 11 s (bands at 53 k-points) on 4 vCPUs (AMD EPYC).", "Our DFT code, HSE06 single point with band energies (8 atoms, 98 k-points, bands at 3 k-points): 39 s on 16 vCPUs (AMD EPYC).", "Our DFT code, r²SCAN single point with band energies (8 atoms, 128 k-points, bands at 4 k-points): 9 s on 4 vCPUs (Intel Xeon).", "Our DFT code, r²SCAN DFPT Γ-point phonons, permittivity and Born charges with their ground state (8 atoms, 128 k-points, further k-points of its own for the field's response): 27 s on 16 vCPUs (AMD EPYC).", "pydefect, finite-size charge corrections, 11 runs: 2 s each on 4 vCPUs (Intel Xeon), summing to 22 s.", "Its runs, timed or not, include those on the perfect crystal, and the semilocal search for the defect's structures."]}}